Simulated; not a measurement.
{"formula": "EuGa", "space_group": "C2/m", "property": "magnetic moments under pressure", "method": {"name": "r²SCAN, from cells of slightly less and more volume with the shape and atoms relaxed, at 0 K", "program": "dft", "known_error": "In our tests of r²SCAN on three strongly magnetic metals, the net moment's fall with pressure was within 12% of the measured one in two of them, but three times too small in YFe₂, and in 29 crystals whose d ln m/d ln V was 1 or more, another meta-GGA found no magnetic order in half, and typically differed by a factor of two in the rest."}, "notes": ["The remaining notes are on the crystal's structure and ground state.", "r²SCAN puts Eu's filled 4f levels too high, which narrows the gap of a compound of divalent Eu or closes it, and its volume can be 5% too small.", "r²SCAN can choose the wrong magnetic order in a metal."], "caution": "The crystal's structure or ground state is in some doubt; see the notes after the results.", "structure": {"cell": {"a": 10.698, "b": 6.975, "c": 5.624, "beta": 100.01}, "sites": [["Eu", "4i", 0.1192, 0, 0.2505], ["Eu", "4i", 0.3303, 0, 0.8107], ["Ga", "8j", 0.0946, 0.3078, 0.6818]], "relaxed_in": "r²SCAN", "starting_structure": "a measured one from the Crystallography Open Database"}, "values": {"log_moment_slope_with_log_volume": 0.06, "hydrostatic_bulk_modulus_GPa": 36.3}, "ground_state": {"method": "r²SCAN", "program": "dft", "energy_above_hull_meV_per_atom": 0, "magnetic_order": "antiferromagnetic"}, "notes_on_the_results": {"notes": ["With 2% less and more volume (steps of 0.02 in ln V), and the shape and atoms relaxed, in the same magnetic order, the pressure changes by +0.76 and −0.69 GPa, which is a bulk modulus of 36.3 GPa. Each 1% of volume changes a by 0.17%, b by 0.38% and c by 0.46%, and the angles too.", "The integral of the spin density's size, which is 3.59 μB per atom, changes by −0.11% when squeezed and by +0.11% when stretched, so d ln m/d ln V is 0.06.", "The remaining notes are on the crystal's structure and ground state.", "Its volume ends 6% smaller than in the measured structure from which it began, which is beyond the usual error.", "The crystal's relaxation began in space group P-1 with 8 atoms in the primitive cell, and ended within 0.03 Å of the higher symmetry of space group C2/m."]}, "run_times": {"this_property": ["r²SCAN relaxation in a fixed cell, 11 runs (16 atoms, 224 k-points, spin-polarised): from 90 s (2 steps) to 3.7 min (3 steps) on 16 vCPUs (AMD EPYC), summing to 25 min."]}}